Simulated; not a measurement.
{"formula": "VSeBr", "space_group": "C2/m", "property": "effective masses", "method": {"name": "r²SCAN+rVV10 without spin–orbit coupling or phonons, as the bare bands' conductivity masses, averaged over each edge's carriers at 300 K", "program": "The DFT code and BoltzTraP2 26.3.1"}, "notes": ["The layers lie in the bc plane.", "A carrier's mass is the harmonic mean over directions.", "The distance to the next band is the least at one k-point, among the states within 0.1 eV of the edge.", "A density-of-states mass is that of one band with both spins which would hold as many carriers.", "The moments are held in their order, which a real crystal may have lost at 300 K. Another order, even of nearly the same energy, can halve or double a heavy mass.", "Coordinates of k are in the reciprocal axes of the conventional cell.", "The remaining notes are on the crystal's structure and ground state.", "Without a U, the gap in r²SCAN+rVV10 of a compound with moments on an open d shell can be several times too narrow.", "r²SCAN+rVV10 can choose the wrong magnetic order, or give one to a crystal that really has none."], "caution": "Some of these results are doubtful; see the notes after them.", "structure": {"cell": {"a": 12.654, "b": 3.638, "c": 6.161, "beta": 99.57}, "sites": [["V", "4i", 0.2485, 0, 0.2929], ["Se", "4i", 0.3761, 0, 0.6297], ["Br", "4i", 0.138, 0, 0.8794]], "relaxed_in": "r²SCAN+rVV10", "starting_structure": "a calculated one from the Alexandria database"}, "values": {"electron_mass_mₑ": 4.0, "electron_masses_by_direction_mₑ": {"along b": 2.8, "along c": 2.8, "normal to the bc plane": 38}, "electron_mass_within_layers_mₑ": 2.8, "electron_density_of_states_mass_mₑ": 3.5, "effective_density_of_conduction_states_at_300_K_per_cm3": 1.7e+20, "conduction_bottom_at": "zone-boundary point k = (1, 0, 0)", "distance_to_the_next_conduction_band_of_its_spin_eV": 0.0, "distance_to_the_conduction_bottom_of_the_other_spin_eV": 0.5, "hole_mass_mₑ": 3.0, "hole_masses_by_direction_mₑ": {"at 12° from a": 2.0, "along b": 3.3, "at 12° from the normal to the ab plane": 5.3}, "hole_mass_within_layers_mₑ": 3.8, "hole_density_of_states_mass_mₑ": 3.2, "effective_density_of_valence_states_at_300_K_per_cm3": 1.5e+20, "valence_top_at": "near k = (1, 0.16, 0)", "distance_to_the_next_valence_band_of_its_spin_eV": 0.38, "distance_to_the_valence_top_of_the_other_spin_eV": 0.95}, "ground_state": {"method": "r²SCAN+rVV10", "program": "dft", "energy_above_hull_meV_per_atom": 0, "magnetic_order": "ferromagnetic"}, "notes_on_the_results": {"notes": ["HSE06 puts the conduction bottom near k = (0.75, 0, −0.25), so the electrons' masses may differ from these.", "HSE06 puts the valence top at zone-boundary point k = (1, 0, −0.5), so the holes' masses may differ from these.", "The gap of these bands, 0.64 eV, is well under HSE06's, 1.34, but HSE06 can overstate the gaps of such compounds, so either may be the nearer."], "on_the_method": {"known_error": "We have no test on magnets or on bands as narrow as its electrons' and holes', whose masses depend strongly on the functional, and whose real carriers often hop as small polarons."}}, "run_times": {"this_property": ["r²SCAN+rVV10 single point with band energies, 6 runs (6 atoms, 288 k-points, spin-polarised): from 11 s (bands at 1 k-point) to 24 s (bands at 320 k-points) on 16 vCPUs (Intel Xeon), summing to 1.7 min.", "BoltzTraP2, band interpolation and Boltzmann transport (6 atoms, 6 bands, 426 irreducible k-points): 11 s on 4 vCPUs (Intel Xeon).", "Together these used 28 vCPU-minutes."]}}